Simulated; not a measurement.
{"subject": "A step of wet etching: the Si–N bond of Si(NH₂)(OH)₂–NH₂, attacked in water by OH⁻ with N(CH₃)₄⁺, with 3 further water molecules", "context": "The cluster is a free molecule that stands for one site of silicon nitride, with no lattice to hold it. The etchant is met in concentrated TMAH. Clusters and etchants are crossed systematically, so this needn't be a workable etch, and one step's rate isn't a film's etch rate.", "cluster_smiles": "N[Si:1](O)(O)[NH2:2]", "etchant_smiles": "[OH-:3].C[N+](C)(C)C", "numbered_atoms": "1 is the centre, 2 leaves it, and 3 or an atom like it attacks. Protons on N, O, S and halogens are free to move, so the names are of the starting forms.", "total_charge": 0, "method": {"search": "A learned potential (OrbMol-v2), with a correction for the solvent that we fitted to DFT, searched at random for the complexes, intermediates and saddles, with protons passing directly or by way of the other molecules. It kept only paths on which the named etchant breaks the named bond, though a water may bind the centre too, and which leave the cluster's other bonds whole. So an attack by another of the molecules, on another bond or on a capping group may be faster. Most of that search ran on a quicker network that we taught to copy the potential, which then refined the lowest. All structures are closed shells, so no path by way of radicals, or of the solid's own electrons and holes, was searched.", "structures_and_vibrations": "B3LYP-D4 in PySCF, in a C-PCM continuum of water with SMD's radii (but at least 2 Å for metals), then converged the lowest candidates, followed each saddle downhill to both its ends by relaxations in short steps, and gave the vibrations, by differences of its forces. Its basis is def2-SVP on H to F, and def2-TZVP on heavier atoms without the main groups' f functions, with diffuse functions on N, chalcogens and halogens. Every structure, vibration and energy here is from DFT or beyond. ", "energies": "Final energies are single points by PySCF, in the def2-TZVPD basis with density fitting, in SMD's continuum of water at 25 °C, with SMD18's radii for Br and I and at least 2 Å for each metal. Elements past Kr have def2's scalar-relativistic core potentials, and there is no other relativity, no spin–orbit coupling and no counterpoise correction. The second continuum is C-PCM, with 1.2 times the van der Waals radii (1.32 Å for H, and at least 2.4 Å for metals) and no surface tensions. The values in a vacuum are on the same structures. There most ions with two or more negative charges don't bind their last electrons, which only the basis holds in. CCSD(T) is a composite estimate of its basis limit in a vacuum, with ωB97M-V's solvation energy added: Hartree–Fock in quadruple zeta, MP2's correlation extrapolated from triple and quadruple zeta (both by PySCF), and Psi4's DLPNO-CCSD(T) less its local MP2 in triple zeta, with its normal cut-offs, but for a tight one on pairs and looser ones on triples. The bases are jun-cc-pV(n+d)Z for H, B to F and Al to Cl, cc-pwCVnZ for the d block, and aug-cc-pwCVnZ less its highest diffuse shell for the heavier p block, with core potentials from Cu on. The d block's outer cores and the heavier p block's d shells are correlated, and other cores are frozen. On 14 small reactions of ours, the local approximation was 0.014 eV (0.6% of their mean size) from canonical CCSD(T) on average, and at most 0.04 eV (3%), and bound every complex a little too weakly.", "charges_and_bond_orders": "Charges, Wiberg's bond orders (both in intrinsic atomic orbitals) and frontier levels are ωB97M-V's in SMD. Atoms are numbered by their lines in that point's own structure, and angles are in degrees.", "free_energies": "A free energy adds to each method's energy the zero-point and thermal terms of a rigid rotor and harmonic oscillator, with Grimme's free-rotor entropy for soft modes, at 1 mol/L. Each state is the lowest arrangement that was found for it, with no symmetry number or entropy of conformers, so values are for one bond. Changes of conformer and of hydrogen bonds, the moves of protons away from an intermediate's centre or within the reactants' and products' complexes, and a metal's uptake of water are all taken to be fast.", "barriers_and_rates": "The barrier is the largest rise in free energy along the path, from the separate reactants, their complex, or any intermediate that is reached before that rise's top. B3LYP-D4, with estimated thermal terms, judges which minima off the path are so reached. But where such a minimum seemed deep enough to raise the barrier, and its way in lay within about 30 kJ/mol of that top, ωB97M-V at 25 °C settles it for all methods. Every method's barrier is along the path that is lowest by ωB97M-V, which needn't be its own lowest. Rates are Eyring's, with no tunnelling or recrossing. The continuum is that of pure water at 25 °C at every temperature, which is a rough stand-in for a hot or concentrated bath, and its own entropy is counted in the energy. Bringing molecules together costs a gas's entropy here, so a barrier from the separate reactants probably grows too fast with temperature, by roughly 15 kJ/mol in 100 K, and these rates give no reliable activation energy."}, "known_errors": "These calculations missed their check against measurements, in every method. On 31 measured rates of molecules in water, ωB97M-V's barriers are 13 kJ/mol (17%) off on average, which is over a hundredfold in rate. It orders 49 of 53 clearly different pairs of molecules' rates rightly, but its differences are about as far off as the measured ones are large. Against 19 etch rates of Si, Ge and their compounds, each taken as one site's barrier, it's 27 kJ/mol (30%) off, and orders only 16 of 21 clear pairs rightly, so it doesn't predict selectivities. Its 22 activation energies are 30 kJ/mol (51%) too low on average. No molecule tested an oxidation, fluoride's attack on Si, or any bond of Si or Ge but Si–O, and nothing tested HfO₂, ZrO₂, a low-k film or any III–V compound but AlN. For Si–N bonds, ωB97M-V's barriers are 38 kJ/mol (40%) too low on average against six etch rates of silicon nitride, and they wrongly make it faster than silica in dilute HF. Water's own path also runs in such a bath, so a barrier above water's doesn't mean that this etchant slows the step. In our own tests, three new searches in place of the one, with an earlier and less thorough way of following them up, moved 102 barriers by 4 kJ/mol (6%) on average, 13 of them by over 10, and by at most 26. Converging and vibrating the structures again in a triple-zeta basis on every atom moved 21 smaller cases' barriers by 1.2 kJ/mol (1.4%) on average, and by at most 4. The forces leave out the grid's response. Adding it, on a finer grid, moved 34 structures' free energies by 0.3 kJ/mol on average (0.4% of a typical barrier), and by at most 3.", "separate_reactants": {"about": "The zero of every level is the cluster alone at 1 mol/L, and the etchant together with its waters at 1 mol/L, each in the continuum. That leaves out the coming together of C₄H₁₂N⁺ and OH⁻ from a dilute bath, whose free energy is +6 kJ/mol by ωB97M-V at 1 mol/L, from three waters round each.", "cluster": {"centre": "Si2", "centre's_charge": 1.85, "centre's_neighbours": [{"atoms": "Si2–N3", "group": "NH₂, which leaves", "length_ang": 1.702, "bond_order": 0.83, "charge": -1.07, "hydrogen_bonds_accepted": 0}, {"atoms": "Si2–N1", "group": "NH₂", "length_ang": 1.699, "bond_order": 0.83, "charge": -1.06, "hydrogen_bonds_accepted": 0, "angle_from_the_leaving_atom": 107}, {"atoms": "Si2–O4", "group": "OH", "length_ang": 1.661, "bond_order": 0.71, "charge": -0.93, "hydrogen_bonds_accepted": 0, "angle_from_the_leaving_atom": 106}, {"atoms": "Si2–O5", "group": "OH", "length_ang": 1.656, "bond_order": 0.71, "charge": -0.93, "hydrogen_bonds_accepted": 0, "angle_from_the_leaving_atom": 119}], "highest_filled_eV": -9.861, "lowest_empty_eV": 0.706}, "etchant_with_its_waters": {"molecules": "C₄H₁₂N⁺ + OH⁻ + 3 H₂O", "highest_filled_eV": -9.823}}, "mechanism": "associative: the centre takes a new group, and the bond breaks afterwards", "lowest_path_found": [{"point": "the reactants' complex", "molecules": "SiH₅N₂O₂⁻ + C₄H₁₂N⁺ + 4 H₂O", "free_energy_at_25_C_kJ_per_mol": {"ωB97M-V": -6.5, "PBE0-D3(BJ)": -10.8, "r²SCAN-D4": -11.9, "LC-ωPBE-D3(BJ)": -4.3, "ωB97M-V in C-PCM": -6.4}, "energy_without_thermal_terms_by_ωB97M-V_kJ_per_mol": -74.8, "centre": "Si2", "centre's_charge": 1.8, "centre's_neighbours": [{"atoms": "Si2–N5", "group": "NH₂, which leaves", "length_ang": 1.745, "bond_order": 0.73, "charge": -1.03, "hydrogen_bonds_accepted": 1}, {"atoms": "Si2–N1", "group": "NH₂", "length_ang": 1.744, "bond_order": 0.72, "charge": -1.02, "hydrogen_bonds_accepted": 1, "angle_from_the_leaving_atom": 104}, {"atoms": "Si2–O3", "group": "OH", "length_ang": 1.682, "bond_order": 0.69, "charge": -0.93, "hydrogen_bonds_accepted": 0, "angle_from_the_leaving_atom": 111}, {"atoms": "Si2–O4", "group": "O", "length_ang": 1.589, "bond_order": 0.97, "charge": -1.07, "hydrogen_bonds_accepted": 2, "angle_from_the_leaving_atom": 111}]}, {"point": "saddle 1", "what": "Between the two ends of its descents, Si2–O14 forms and H18 moves from O14 to O4.", "unstable_mode_per_cm": "135i", "that_mode_mostly_changes": ["Si2–O14", "O14–H18"], "free_energy_at_25_C_kJ_per_mol": {"ωB97M-V": 48.9, "PBE0-D3(BJ)": 51.0, "r²SCAN-D4": 47.4, "LC-ωPBE-D3(BJ)": 54.3, "ωB97M-V in C-PCM": 44.1}, "energy_without_thermal_terms_by_ωB97M-V_kJ_per_mol": -13.9, "centre": "Si2", "centre's_charge": 1.82, "centre's_neighbours": [{"atoms": "Si2–N5", "group": "NH₂, which leaves", "length_ang": 1.714, "bond_order": 0.8, "charge": -1.05, "hydrogen_bonds_accepted": 0}, {"atoms": "Si2–N1", "group": "NH₂", "length_ang": 1.74, "bond_order": 0.73, "charge": -1.01, "hydrogen_bonds_accepted": 1, "angle_from_the_leaving_atom": 119}, {"atoms": "Si2–O3", "group": "OH", "length_ang": 1.68, "bond_order": 0.69, "charge": -0.93, "hydrogen_bonds_accepted": 0, "angle_from_the_leaving_atom": 103}, {"atoms": "Si2–O4", "group": "OH", "length_ang": 1.665, "bond_order": 0.71, "charge": -0.93, "hydrogen_bonds_accepted": 0, "angle_from_the_leaving_atom": 114}, {"atoms": "Si2–O14", "group": "OH", "length_ang": 2.538, "bond_order": 0.15, "charge": -0.94, "hydrogen_bonds_accepted": 2, "angle_from_the_leaving_atom": 79}], "other_changing_bonds": [{"atoms": "O14–H18", "length_ang": 2.055, "bond_order": 0.04}], "other_imaginary_modes_counted_as_real_per_cm": ["5i"]}, {"point": "intermediate 1", "what": "an adduct", "molecules": "SiH₇N₂O₃⁻ + C₄H₁₂N⁺ + 3 H₂O", "free_energy_at_25_C_kJ_per_mol": {"ωB97M-V": 19.0, "PBE0-D3(BJ)": 20.2, "r²SCAN-D4": 17.0, "LC-ωPBE-D3(BJ)": 23.9, "ωB97M-V in C-PCM": 20.5}, "energy_without_thermal_terms_by_ωB97M-V_kJ_per_mol": -63.7, "centre": "Si2", "centre's_charge": 1.79, "centre's_neighbours": [{"atoms": "Si2–N5", "group": "NH₂, which leaves", "length_ang": 1.77, "bond_order": 0.71, "charge": -1.01, "hydrogen_bonds_accepted": 1}, {"atoms": "Si2–N1", "group": "NH₂", "length_ang": 1.778, "bond_order": 0.69, "charge": -0.99, "hydrogen_bonds_accepted": 1, "angle_from_the_leaving_atom": 120}, {"atoms": "Si2–O3", "group": "OH", "length_ang": 1.707, "bond_order": 0.66, "charge": -0.94, "hydrogen_bonds_accepted": 0, "angle_from_the_leaving_atom": 122}, {"atoms": "Si2–O4", "group": "OH", "length_ang": 1.794, "bond_order": 0.54, "charge": -0.98, "hydrogen_bonds_accepted": 0, "angle_from_the_leaving_atom": 91}, {"atoms": "Si2–O6", "group": "OH", "length_ang": 1.797, "bond_order": 0.52, "charge": -0.92, "hydrogen_bonds_accepted": 1, "angle_from_the_leaving_atom": 87}]}, {"point": "saddle 2", "what": "Between the two ends of its descents, H35 moves from O12 to N1.", "unstable_mode_per_cm": "829i", "that_mode_mostly_changes": ["O12–H35", "N1–H35"], "free_energy_at_25_C_kJ_per_mol": {"ωB97M-V": 38.8, "PBE0-D3(BJ)": 33.4, "r²SCAN-D4": 27.7, "LC-ωPBE-D3(BJ)": 38.7, "ωB97M-V in C-PCM": 42.2}, "energy_without_thermal_terms_by_ωB97M-V_kJ_per_mol": -36.5, "centre": "Si2", "centre's_charge": 1.81, "centre's_neighbours": [{"atoms": "Si2–N5", "group": "NH₂, which leaves", "length_ang": 1.752, "bond_order": 0.75, "charge": -1.01, "hydrogen_bonds_accepted": 1}, {"atoms": "Si2–N1", "group": "NH₃", "length_ang": 1.844, "bond_order": 0.56, "charge": -0.86, "hydrogen_bonds_accepted": 0, "angle_from_the_leaving_atom": 118}, {"atoms": "Si2–O3", "group": "OH", "length_ang": 1.696, "bond_order": 0.69, "charge": -0.93, "hydrogen_bonds_accepted": 0, "angle_from_the_leaving_atom": 128}, {"atoms": "Si2–O4", "group": "OH", "length_ang": 1.776, "bond_order": 0.56, "charge": -0.98, "hydrogen_bonds_accepted": 0, "angle_from_the_leaving_atom": 92}, {"atoms": "Si2–O6", "group": "OH", "length_ang": 1.78, "bond_order": 0.54, "charge": -0.92, "hydrogen_bonds_accepted": 1, "angle_from_the_leaving_atom": 89}], "other_changing_bonds": [{"atoms": "N1–H35", "length_ang": 1.224, "bond_order": 0.51}, {"atoms": "O12–H35", "length_ang": 1.304, "bond_order": 0.36}]}, {"point": "intermediate 2", "what": "an adduct", "molecules": "SiH₈N₂O₃ + C₄H₁₂N⁺ + OH⁻ + 2 H₂O", "free_energy_at_25_C_kJ_per_mol": {"ωB97M-V": 1.8, "PBE0-D3(BJ)": 5.4, "r²SCAN-D4": -3.9, "LC-ωPBE-D3(BJ)": 6.4, "ωB97M-V in C-PCM": 2.7}, "energy_without_thermal_terms_by_ωB97M-V_kJ_per_mol": -76.5, "note": "It's the same molecule as intermediate 3, but for its conformer and any protons away from the centre, with a like group named as the one that leaves. So no saddle need be crossed between them.", "centre": "Si2", "centre's_charge": 1.79, "centre's_neighbours": [{"atoms": "Si2–N5", "group": "NH₂, which leaves", "length_ang": 1.726, "bond_order": 0.8, "charge": -1.05, "hydrogen_bonds_accepted": 0}, {"atoms": "Si2–N1", "group": "NH₃", "length_ang": 2.063, "bond_order": 0.36, "charge": -0.77, "hydrogen_bonds_accepted": 0, "angle_from_the_leaving_atom": 86}, {"atoms": "Si2–O3", "group": "OH", "length_ang": 1.698, "bond_order": 0.66, "charge": -0.93, "hydrogen_bonds_accepted": 0, "angle_from_the_leaving_atom": 120}, {"atoms": "Si2–O4", "group": "OH", "length_ang": 1.729, "bond_order": 0.63, "charge": -0.99, "hydrogen_bonds_accepted": 0, "angle_from_the_leaving_atom": 95}, {"atoms": "Si2–O6", "group": "OH", "length_ang": 1.683, "bond_order": 0.69, "charge": -0.94, "hydrogen_bonds_accepted": 1, "angle_from_the_leaving_atom": 122}]}, {"point": "intermediate 3", "what": "an adduct", "molecules": "SiH₈N₂O₃ + C₄H₁₂N⁺ + OH⁻ + 2 H₂O", "free_energy_at_25_C_kJ_per_mol": {"ωB97M-V": 4.3, "PBE0-D3(BJ)": 5.4, "r²SCAN-D4": -1.6, "LC-ωPBE-D3(BJ)": 7.9, "ωB97M-V in C-PCM": 5.3}, "energy_without_thermal_terms_by_ωB97M-V_kJ_per_mol": -76.1, "note": "It's the same molecule as intermediate 2, but for its conformer and any protons away from the centre, with a like group named as the one that leaves. So no saddle need be crossed between them.", "centre": "Si2", "centre's_charge": 1.81, "centre's_neighbours": [{"atoms": "Si2–N5", "group": "NH₃, which leaves", "length_ang": 2.061, "bond_order": 0.36, "charge": -0.76, "hydrogen_bonds_accepted": 0}, {"atoms": "Si2–N1", "group": "NH₂", "length_ang": 1.751, "bond_order": 0.72, "charge": -1.02, "hydrogen_bonds_accepted": 1, "angle_from_the_leaving_atom": 86}, {"atoms": "Si2–O3", "group": "OH", "length_ang": 1.671, "bond_order": 0.72, "charge": -0.97, "hydrogen_bonds_accepted": 0, "angle_from_the_leaving_atom": 84}, {"atoms": "Si2–O4", "group": "OH", "length_ang": 1.694, "bond_order": 0.67, "charge": -0.94, "hydrogen_bonds_accepted": 0, "angle_from_the_leaving_atom": 83}, {"atoms": "Si2–O6", "group": "OH", "length_ang": 1.729, "bond_order": 0.63, "charge": -1.0, "hydrogen_bonds_accepted": 0, "angle_from_the_leaving_atom": 178}], "imaginary_modes_counted_as_real_per_cm": ["6i"]}, {"point": "saddle 3", "what": "Between the two ends of its descents, Si2–N5 breaks and H37 moves from O6 to O12.", "unstable_mode_per_cm": "99i", "that_mode_mostly_changes": ["Si2–N5"], "free_energy_at_25_C_kJ_per_mol": {"ωB97M-V": 3.5, "PBE0-D3(BJ)": 9.3, "r²SCAN-D4": 0.6, "LC-ωPBE-D3(BJ)": 10.5, "ωB97M-V in C-PCM": 0.7}, "energy_without_thermal_terms_by_ωB97M-V_kJ_per_mol": -61.7, "note": "By ωB97M-V, with the thermal terms, it lies under a neighbouring minimum, and so is no barrier from that side.", "centre": "Si2", "centre's_charge": 1.83, "centre's_neighbours": [{"atoms": "Si2–N5", "group": "NH₃, which leaves", "length_ang": 2.542, "bond_order": 0.17, "charge": -0.81, "hydrogen_bonds_accepted": 0}, {"atoms": "Si2–N1", "group": "NH₂", "length_ang": 1.709, "bond_order": 0.81, "charge": -1.05, "hydrogen_bonds_accepted": 0, "angle_from_the_leaving_atom": 80}, {"atoms": "Si2–O3", "group": "OH", "length_ang": 1.686, "bond_order": 0.67, "charge": -0.9, "hydrogen_bonds_accepted": 1, "angle_from_the_leaving_atom": 77}, {"atoms": "Si2–O4", "group": "OH", "length_ang": 1.695, "bond_order": 0.66, "charge": -0.94, "hydrogen_bonds_accepted": 0, "angle_from_the_leaving_atom": 175}, {"atoms": "Si2–O6", "group": "OH", "length_ang": 1.632, "bond_order": 0.78, "charge": -0.97, "hydrogen_bonds_accepted": 0, "angle_from_the_leaving_atom": 83}], "other_changing_bonds": [{"atoms": "O6–H37", "length_ang": 1.031, "bond_order": 0.64}, {"atoms": "O12–H37", "length_ang": 1.527, "bond_order": 0.21}]}, {"point": "the products' complex", "molecules": "SiH₄NO₃⁻ + C₄H₁₂N⁺ + NH₃ + 3 H₂O", "free_energy_at_25_C_kJ_per_mol": {"ωB97M-V": -56.0, "PBE0-D3(BJ)": -58.5, "r²SCAN-D4": -63.6, "LC-ωPBE-D3(BJ)": -52.1, "ωB97M-V in C-PCM": -57.8}, "energy_without_thermal_terms_by_ωB97M-V_kJ_per_mol": -120.9, "centre": "Si2", "centre's_charge": 1.83, "centre's_neighbours": [{"atoms": "Si2–N5", "group": "NH₃, which leaves", "length_ang": 3.726, "bond_order": 0, "charge": -0.82, "hydrogen_bonds_accepted": 1}, {"atoms": "Si2–N1", "group": "NH₂", "length_ang": 1.749, "bond_order": 0.71, "charge": -1.03, "hydrogen_bonds_accepted": 1}, {"atoms": "Si2–O3", "group": "OH", "length_ang": 1.677, "bond_order": 0.69, "charge": -0.93, "hydrogen_bonds_accepted": 0}, {"atoms": "Si2–O4", "group": "O", "length_ang": 1.59, "bond_order": 0.95, "charge": -1.08, "hydrogen_bonds_accepted": 2}, {"atoms": "Si2–O6", "group": "OH", "length_ang": 1.645, "bond_order": 0.74, "charge": -0.97, "hydrogen_bonds_accepted": 0}]}], "barrier": {"at_25_C_kJ_per_mol": {"ωB97M-V": 55.3, "PBE0-D3(BJ)": 61.8, "r²SCAN-D4": 59.3, "LC-ωPBE-D3(BJ)": 58.5, "ωB97M-V in C-PCM": 50.5}, "range_over_the_methods_kJ_per_mol": 11.3, "that_range_as_percent_of_ωB97M-V's_barrier": 20, "by_ωB97M-V_it_runs": "from the reactants' complex to saddle 1", "its_parts_by_ωB97M-V_kJ_per_mol": {"energy_in_a_vacuum": 50.7, "the_continuum": 10.2, "zero_point_energy": -5.6, "thermal_enthalpy": -0.8, "minus_T_times_entropy": 0.8}, "the_same_rise_by_the_structures'_B3LYP-D4_kJ_per_mol": 65.6}, "rates": [{"celsius": 25, "barrier_by_ωB97M-V_kJ_per_mol": 55.3, "log10_of_the_rate_per_second_with_1_mol_per_L_of_etchant_with_its_parts_together": {"ωB97M-V": 3.1, "PBE0-D3(BJ)": 2.0, "r²SCAN-D4": 2.4, "LC-ωPBE-D3(BJ)": 2.5, "ωB97M-V in C-PCM": 3.9}}, {"celsius": 80, "barrier_by_ωB97M-V_kJ_per_mol": 58.9, "log10_of_the_rate_per_second_with_1_mol_per_L_of_etchant_with_its_parts_together": {"ωB97M-V": 4.1, "PBE0-D3(BJ)": 3.7, "r²SCAN-D4": 4.1, "LC-ωPBE-D3(BJ)": 3.3, "ωB97M-V in C-PCM": 4.8}}], "net_reaction": {"about": "That bond's reaction with the neutral reagent, between separate molecules in the continuum with no explicit water, each at 1 mol/L but for water, which is pure. Against eight measured equilibria, ωB97M-V's net reactions are 28 kJ/mol (109%) too favourable for the four in which HF replaces a borate's OH, and 6 (47%) off on average for the rest.", "smiles": "N[Si](N)(O)O + O >> N + N[Si](O)(O)O", "free_energy_at_25_C_kJ_per_mol": {"ωB97M-V": -47.7, "PBE0-D3(BJ)": -45.5, "r²SCAN-D4": -50.4, "LC-ωPBE-D3(BJ)": -44.7, "CCSD(T)": -47.5, "ωB97M-V in C-PCM": -53.0}, "energy_without_thermal_terms_by_ωB97M-V_kJ_per_mol": -37.2}, "other_saddles_or_held_points": {"about": "These are the structures' own B3LYP-D4 energies, with no thermal terms, above the reactants' complex. None is on the paths above.", "list": [{"between": ["the products' complex", "an adduct"], "is_a_saddle": true, "energy_kJ_per_mol": 28.6, "changing_bonds_ang": ["Si–N 2.42"]}, {"between": ["intermediate 2", "an adduct"], "is_a_saddle": true, "energy_kJ_per_mol": 32.9, "changing_bonds_ang": ["O–H 1.20", "O–H 1.22"]}, {"between": ["intermediate 3", "intermediate 1"], "is_a_saddle": true, "energy_kJ_per_mol": 55.6, "changing_bonds_ang": ["N–H 1.31", "O–H 1.22"]}, {"between": ["intermediate 1", "an adduct"], "is_a_saddle": true, "energy_kJ_per_mol": 64.7, "changing_bonds_ang": ["N–H 1.33", "O–H 1.19"]}, {"between": ["the reactants' complex", "an adduct"], "is_a_saddle": true, "energy_kJ_per_mol": 71.8, "changing_bonds_ang": ["Si–O 2.28", "O–H 1.02", "O–H 1.04", "O–H 1.57", "O–H 1.51"]}]}, "starts_in_the_search": 7784, "series": ["Si–NH₂, with NH₂ or OH on the centre, in which what changes is the number of OH groups on the centre", "Si(NH₂)(OH)₂–NH₂ with each etchant"], "structures_ang": {"the separate cluster": ["N -1.105 -0.636 -1.033", "Si 0.102 0.155 -0.137", "N -0.211 -0.137 1.510", "O 1.692 -0.255 -0.388", "O 0.032 1.710 -0.703", "H -1.386 -1.586 -0.805", "H -1.252 -0.430 -2.019", "H -1.145 -0.020 1.897", "H 0.505 0.013 2.217", "H 1.991 -1.107 -0.038", "H 0.778 2.294 -0.502"], "the reactants' complex": ["N 1.825 1.496 -0.385", "Si 2.235 0.059 0.514", "O 2.927 -0.976 -0.616", "O 1.003 -0.639 1.235", "N 3.419 0.608 1.673", "O -0.881 0.625 2.496", "C -2.982 -0.675 -2.596", "N -1.946 -0.636 -1.514", "C -1.704 0.785 -1.102", "C -2.427 -1.423 -0.331", "C -0.667 -1.232 -2.022", "O 0.072 2.957 1.293", "O 0.533 -3.204 0.948", "O 2.415 2.972 2.918", "H 1.356 1.341 -1.278", "H 2.595 2.147 -0.547", "H 3.004 -1.903 -0.346", "H -0.153 0.116 2.002", "H 4.330 0.881 1.299", "H 3.580 -0.030 2.454", "H 2.793 2.150 2.508", "H -3.907 -0.233 -2.207", "H -2.612 -0.098 -3.452", "H -3.148 -1.721 -2.881", "H -0.943 0.793 -0.316", "H -2.645 1.204 -0.727", "H -1.354 1.346 -1.976", "H -2.595 -2.459 -0.648", "H -1.659 -1.383 0.448", "H -3.362 -0.975 0.026", "H -0.863 -2.267 -2.328", "H 0.071 -1.207 -1.213", "H -0.322 -0.638 -2.876", "H 0.654 2.482 0.639", "H -0.385 2.216 1.755", "H 1.154 -3.654 1.538", "H 0.733 -2.222 1.063", "H 1.567 3.088 2.436", "H -1.712 0.308 2.114"], "saddle 1": ["N 3.192 0.774 -1.763", "Si 1.832 0.010 -0.991", "O 1.942 -1.489 -1.741", "O 2.021 -0.393 0.614", "N 0.252 0.533 -1.399", "O -0.344 2.336 1.780", "C -3.153 -2.378 2.161", "N -2.021 -1.765 1.394", "C -0.977 -1.270 2.349", "C -1.418 -2.794 0.486", "C -2.531 -0.616 0.574", "O 1.303 3.914 -1.791", "O 2.261 2.220 -3.949", "O 1.716 2.245 0.208", "H 3.597 1.562 -1.261", "H 3.940 0.135 -2.037", "H 1.266 -2.135 -1.495", "H 1.922 0.423 1.136", "H -0.128 0.219 -2.289", "H -0.023 1.491 -1.205", "H -0.595 3.268 1.848", "H -3.906 -2.732 1.448", "H -2.760 -3.216 2.750", "H -3.580 -1.614 2.821", "H -0.154 -0.837 1.771", "H -1.432 -0.511 2.997", "H -0.622 -2.118 2.945", "H -1.038 -3.620 1.098", "H -0.601 -2.326 -0.075", "H -2.195 -3.151 -0.200", "H -1.689 -0.191 0.015", "H -3.298 -0.995 -0.112", "H -2.962 0.129 1.254", "H 1.469 3.278 -1.022", "H 1.577 3.410 -2.583", "H 1.515 1.734 -4.332", "H 2.597 1.631 -3.212", "H 0.482 2.329 1.179", "H 2.545 2.512 0.629"], "intermediate 1": ["N -0.374 1.667 -0.997", "Si 0.485 1.450 -2.537", "O 1.827 2.453 -2.865", "O -0.572 2.665 -3.326", "N -0.036 0.194 -3.670", "O 1.586 0.228 -1.812", "C 1.541 0.098 2.066", "N 0.478 -0.727 2.725", "C 0.901 -2.166 2.738", "C -0.807 -0.591 1.964", "C 0.279 -0.251 4.133", "O -2.810 0.420 -0.684", "O 0.489 -2.184 -1.185", "O -1.944 -1.492 -2.519", "H 0.104 1.340 -0.160", "H -0.710 2.615 -0.830", "H 1.554 3.285 -3.276", "H -1.509 2.432 -3.292", "H -2.381 -0.911 -1.856", "H 0.632 -0.556 -3.847", "H 2.122 0.586 -1.091", "H 1.677 -0.264 1.040", "H 1.215 1.145 2.059", "H 2.471 -0.011 2.637", "H 1.046 -2.494 1.702", "H 1.838 -2.248 3.301", "H 0.112 -2.756 3.219", "H -0.643 -0.942 0.940", "H -1.571 -1.199 2.462", "H -1.098 0.465 1.962", "H -0.030 0.801 4.103", "H -0.500 -0.865 4.601", "H 1.227 -0.356 4.674", "H -3.468 1.018 -1.068", "H -1.923 0.882 -0.827", "H 0.916 -1.309 -1.377", "H -0.405 -2.084 -1.575", "H -1.311 -0.864 -2.976", "H -0.407 0.525 -4.557"], "saddle 2": ["N -0.596 1.309 -1.058", "Si 0.494 1.415 -2.541", "O 1.794 2.490 -2.367", "O -0.488 2.742 -3.197", "N 0.118 0.394 -3.914", "O 1.500 0.099 -1.890", "C 1.538 -0.063 1.902", "N 0.520 -0.641 2.839", "C 0.613 -2.137 2.811", "C -0.853 -0.218 2.409", "C 0.783 -0.148 4.230", "O -2.202 -0.641 -1.015", "O 0.062 -2.135 -1.130", "O -2.565 -0.602 -3.668", "H -0.056 1.163 -0.202", "H -1.139 2.165 -0.922", "H 1.561 3.390 -2.635", "H -1.371 2.475 -3.487", "H -2.603 -0.655 -2.677", "H 0.702 -0.424 -4.073", "H 2.046 0.372 -1.140", "H 1.332 -0.440 0.894", "H 1.453 1.030 1.926", "H 2.535 -0.377 2.233", "H 0.423 -2.476 1.786", "H 1.620 -2.429 3.131", "H -0.140 -2.545 3.495", "H -1.032 -0.588 1.394", "H -1.582 -0.645 3.108", "H -0.901 0.877 2.428", "H 0.709 0.946 4.231", "H 0.032 -0.583 4.900", "H 1.790 -0.464 4.526", "H -2.799 -0.536 -0.261", "H -1.395 0.382 -1.045", "H 0.636 -1.378 -1.400", "H -0.822 -1.701 -1.010", "H -1.639 -0.282 -3.811", "H -0.077 0.859 -4.798"], "intermediate 2": ["N 1.510 -3.697 -0.809", "Si 1.983 -1.740 -0.361", "O 1.006 -1.421 -1.714", "O 2.345 -0.088 -0.001", "N 3.631 -2.202 -0.579", "O 1.155 -2.065 1.067", "C -2.499 2.701 -1.527", "N -1.348 2.107 -0.773", "C -1.193 2.813 0.541", "C -0.091 2.263 -1.574", "C -1.607 0.650 -0.528", "O -1.580 -2.398 1.246", "O 0.949 0.204 2.344", "O -1.554 -0.117 2.900", "H 1.910 -4.355 -0.135", "H 1.821 -3.990 -1.739", "H 0.914 -0.468 -1.854", "H 1.902 0.212 0.830", "H 3.944 -3.062 -1.020", "H 4.362 -1.498 -0.555", "H 0.497 -3.831 -0.783", "H -2.598 2.174 -2.483", "H -3.409 2.579 -0.927", "H -2.293 3.765 -1.696", "H -2.118 2.686 1.115", "H -0.349 2.365 1.078", "H -1.006 3.875 0.346", "H -0.222 1.744 -2.531", "H 0.737 1.818 -1.011", "H 0.086 3.333 -1.740", "H -2.532 0.554 0.052", "H -1.705 0.146 -1.496", "H -0.764 0.237 0.033", "H -1.699 -1.624 1.842", "H -0.608 -2.388 1.084", "H -0.550 0.034 2.736", "H 1.088 -1.244 1.660", "H -1.625 -0.358 3.834", "H 1.507 0.287 3.131"], "intermediate 3": ["N -1.103 1.423 2.793", "Si -1.673 2.069 1.268", "O -1.261 1.292 -0.153", "O -2.186 3.681 1.179", "N 0.196 2.917 1.081", "O -3.264 1.408 1.415", "C 0.521 -1.144 -1.993", "N 1.933 -1.085 -1.491", "C 2.102 0.113 -0.605", "C 2.238 -2.329 -0.712", "C 2.873 -0.981 -2.655", "O -1.825 -2.495 0.565", "O -3.118 -0.543 -0.460", "O -0.051 -1.197 2.282", "H -1.831 1.159 3.454", "H -0.419 -0.289 2.425", "H -1.932 0.586 -0.408", "H -3.582 -0.665 -1.299", "H 0.292 3.362 0.165", "H 0.941 2.219 1.146", "H -0.338 1.871 3.293", "H 0.422 -2.021 -2.644", "H -0.152 -1.227 -1.134", "H 0.313 -0.225 -2.553", "H 1.869 1.013 -1.186", "H 1.413 0.019 0.242", "H 3.140 0.141 -0.254", "H 1.546 -2.386 0.136", "H 2.108 -3.194 -1.373", "H 3.274 -2.271 -0.357", "H 2.738 -1.863 -3.291", "H 2.635 -0.067 -3.213", "H 3.899 -0.939 -2.272", "H -3.424 0.683 0.761", "H -2.457 -3.019 1.078", "H -2.385 -1.751 0.119", "H -0.691 -1.641 1.677", "H 0.390 3.637 1.781", "H -3.152 3.736 1.190"], "saddle 3": ["N 1.037 1.739 -2.047", "Si 2.115 0.817 -1.094", "O 3.357 -0.018 -1.869", "O 2.949 2.128 -0.415", "N 0.870 -1.042 -2.300", "O 1.589 0.033 0.237", "C -2.038 0.520 -0.158", "N -2.029 0.931 1.283", "C -3.417 1.305 1.707", "C -1.117 2.109 1.458", "C -1.540 -0.209 2.125", "O 1.308 -2.499 0.461", "O -1.120 -3.203 -0.178", "O 3.570 -2.706 -0.928", "H 0.499 1.362 -2.817", "H 1.173 -1.939 -1.919", "H 4.210 0.439 -1.809", "H 3.419 1.925 0.405", "H 1.068 -1.059 -3.302", "H -0.145 -1.008 -2.194", "H 1.191 2.740 -2.135", "H -1.015 0.263 -0.449", "H -2.405 1.361 -0.758", "H -2.702 -0.346 -0.268", "H -3.390 1.602 2.763", "H -4.068 0.434 1.571", "H -3.759 2.139 1.084", "H -1.121 2.397 2.516", "H -0.110 1.817 1.142", "H -1.490 2.931 0.836", "H -0.529 -0.475 1.797", "H -1.532 0.111 3.173", "H -2.220 -1.058 1.988", "H -1.672 -2.429 0.001", "H 1.459 -2.706 1.394", "H 3.594 -1.802 -1.304", "H 1.459 -0.989 0.289", "H 2.731 -2.695 -0.376", "H -0.179 -2.918 0.088"], "the products' complex": ["N 3.350 -0.796 -1.886", "Si 2.105 -0.911 -0.664", "O 2.579 -1.902 0.603", "O 0.754 -1.402 -1.344", "N 0.558 2.447 -1.120", "O 2.067 0.548 0.095", "C -0.927 -0.948 2.454", "N -1.580 0.306 1.957", "C -2.894 0.496 2.651", "C -1.804 0.200 0.478", "C -0.689 1.477 2.247", "O -0.781 -3.308 -0.443", "O 2.212 0.932 -3.852", "O -0.408 0.121 -3.102", "H 3.506 -1.639 -2.441", "H 4.259 -0.454 -1.570", "H 2.630 -2.847 0.401", "H -0.106 2.897 -0.487", "H 0.012 1.954 -1.831", "H 1.067 3.193 -1.598", "H 1.528 1.277 -0.354", "H -0.762 -0.851 3.533", "H -1.593 -1.794 2.244", "H 0.026 -1.076 1.930", "H -3.356 1.417 2.276", "H -3.532 -0.368 2.431", "H -2.711 0.571 3.729", "H -0.840 0.029 -0.011", "H -2.477 -0.645 0.291", "H -2.256 1.135 0.127", "H 0.269 1.315 1.742", "H -0.546 1.544 3.332", "H -1.173 2.384 1.868", "H -1.422 -2.874 0.138", "H -0.181 -2.561 -0.764", "H 1.263 0.726 -3.706", "H 2.670 0.363 -3.179", "H 0.021 -0.502 -2.423", "H -0.834 -0.457 -3.751"]}, "run_times": ["search by a learned potential (OrbMol-v2) plus a model of solvation (39 atoms): 1,283 s on 32 vCPUs (AMD EPYC).", "convergence of saddles, with the descents to their ends, by B3LYP-D4 in C-PCM water, in PySCF, 9 runs (39 atoms): 654 to 1,860 s each on 16 vCPUs (AMD EPYC, Intel Xeon).", "relaxation of the lowest candidates by B3LYP-D4 in C-PCM water, in PySCF, 5 runs (39 atoms): 875 to 1,132 s each on 16 vCPUs (AMD EPYC, Intel Xeon).", "vibrations by B3LYP-D4 in C-PCM water, in PySCF, 8 runs (39 atoms): 1,212 to 2,172 s each on 32 vCPUs (AMD EPYC, Intel Xeon).", "def2-TZVPD single points in PySCF, in four functionals in SMD water, and in ωB97M-V also in C-PCM and a vacuum, 9 runs (39 atoms): 1,051 to 1,601 s each on 8 vCPUs (AMD EPYC, Intel Xeon).", "search by a learned potential (OrbMol-v2) plus a model of solvation, 2 runs (11 to 28 atoms): 59 to 2,044 s each on 16 vCPUs (AMD EPYC, Intel Xeon).", "relaxation of the lowest candidates by B3LYP-D4 in C-PCM water, in PySCF, 4 runs (3 to 11 atoms): 17 to 113 s each on 4 vCPUs (AMD EPYC, Intel Xeon).", "vibrations by B3LYP-D4 in C-PCM water, in PySCF, 4 runs (3 to 11 atoms): 7 to 155 s each on 4 vCPUs (AMD EPYC).", "relaxation of the lowest candidates by B3LYP-D4 in C-PCM water, in PySCF (28 atoms): 419 s on 8 vCPUs (AMD EPYC).", "vibrations by B3LYP-D4 in C-PCM water, in PySCF (28 atoms): 659 s on 16 vCPUs (AMD EPYC).", "search by a learned potential (OrbMol-v2) plus a model of solvation, 3 runs (3 to 10 atoms): 10 to 237 s each on 4 vCPUs (AMD EPYC).", "def2-TZVPD single points in PySCF, in four functionals in SMD water, and in ωB97M-V also in C-PCM and a vacuum, 5 runs (3 to 28 atoms): 14 to 758 s each on 4 vCPUs (AMD EPYC)."]}